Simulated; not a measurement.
{"formula": "Na2CoTiF8", "space_group": "Cmmm", "property": "magnetic ground state among collinear orders", "method": {"name": "r²SCAN+U (U = 2.3 eV on Co and 1.4 eV on Ti)", "program": "dft", "known_error": "On oxides and halides with a U in our tests, it told rightly whether a magnet has a net moment or is an antiferromagnet in 158 of 184, missed measured ordered moments by 0.3 μB on average, and gave an order to 10 of 11 that really have none. Its competing phases and elements may have used any of our builds. Put on one zero, their energies agreed within 0.13 meV per atom in nine of ten, but about one magnetic run in fifty ended in another state."}, "notes": ["The moments are spins alone, and a site's is that within a sphere whose radius is about 0.4 of its atom's shortest bond.", "A label such as F1 counts that element's sites, in the structure's order.", "In our tests on five chlorides and bromides, the gap in r²SCAN with a U was up to 1.5 eV too narrow. We have tested no fluoride, whose gap may be several eV too narrow."], "caution": "Some of these results are doubtful; see the notes after them.", "values": {"magnetic_order": "antiferromagnetic", "kind_of_order_is_decided_in_this_method": false, "net_moment_μB_per_formula_unit": 0.0, "site_moments_μB": {"Co": [2.55, -2.55], "F1": [0.04, -0.04]}, "list_of_orders": [{"order": "the ground state's order (spins opposed in half of the Co–Co pairs at 4.95 Å and all at 6.45 Å)", "energy_meV_per_magnetic_atom": -0.4}, {"order": "spins opposed in all of the Co–Co pairs at 4.95 Å and all at 6.45 Å", "energy_meV_per_magnetic_atom": -0.4}, {"order": "spins opposed in none of the Co–Co pairs at 4.95 Å and all at 6.45 Å", "energy_meV_per_magnetic_atom": -0.4}, {"order": "spins opposed in half of the Co–Co pairs at 4.95 Å and none at 6.45 Å", "energy_meV_per_magnetic_atom": -0.1}, {"order": "parallel spins", "energy_meV_per_magnetic_atom": 0}]}, "structure": {"cell": {"a": 6.835, "b": 7.15, "c": 6.445}, "sites": [["Na", "4k", 0, 0, 0.2433], ["Co", "2b", 0.5, 0, 0], ["Ti", "2c", 0.5, 0, 0.5], ["F", "4g", 0.2243, 0, 0], ["F", "4h", 0.2281, 0, 0.5], ["F", "8n", 0, 0.3227, 0.2822]], "relaxed_in": "r²SCAN+U (U = 2.3 eV on Co and 1.4 eV on Ti)", "starting_structure": "a calculated one from the Alexandria database"}, "ground_state": {"method": "r²SCAN+U", "program": "dft", "energy_above_hull_meV_per_atom": 61}, "notes_on_the_results": {"notes": ["By their coarse meshes of k-points, the list's energies can be several meV off.", "The lowest orders that were compared lie within 1 meV per magnetic atom of each other, so in this method the crystal would order only below about 10 K, if at all, unless other pairs of spins couple more strongly.", "The magnetic order is undecided, since the lowest states are too close to rank with confidence. One of them has a net moment of 3.0 μB per formula unit, and the values are for another. Spins are opposed in half of the Co–Co pairs at 4.95 Å and in all at 6.45 Å. The spins form alternating (111) layers, 3.9 Å apart.", "This is the lowest state found from seven collinear starts. The list's distances and energies, per Co, are from rougher runs with fewer k-points, on the structure relaxed from parallel spins. With the full k-points, and relaxed only where that promised a gain, this state lies 0.4 meV per Co below parallel spins. Relaxing this order promised next to no gain, so its structure is the one to which the parallel start relaxed. The list leaves out further states, from 0.0 up.", "The electrons with a U may settle in several states, and this is the lowest that a search found in this cell."]}}